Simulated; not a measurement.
{"property": "how strain changes a hop's barrier", "host": "zinc-blende ZnSe", "formula": "ZnSe", "defect": "an interstitial P", "symbol": "P_i", "method": "Plane-wave PAW DFT, in a supercell of 256 sites with one k-point away from Γ, Gaussian smearing of 0.01 eV and no symmetry, at 0 K and without vibrations, dispersion or spin–orbit coupling. The starts are the lowest form and the highest saddle of the lowest path for long-range travel that a search with elastic bands had found in r²SCAN, without strain and with an older build. r²SCAN relaxed the atoms to 0.005 eV/Å without strain, and to 0.01 at each strain of the series. The saddle, to twice those forces, came from a minimum-mode search that tested its curvature and order once but not its ends, and was mostly followed by relaxations across that mode and our own Newton steps along it. HSE06, PBEsol and DD-r²SCAN each moved the atoms again, without strain. Each method has its own lattice and elastic constants, and its cutoff's middle is 450 eV in r²SCAN, 390 eV in HSE06, 390 eV in PBEsol and 450 eV in DD-r²SCAN. DD-r²SCAN is a dielectric-dependent global hybrid on r²SCAN, whose 15.6% of exact exchange is the inverse of r²SCAN's optical permittivity. Each relaxed cell was searched for lower electronic states. A strained one starts from the unstrained structure and magnetic order, so another form may come lower under strain. Dipoles come from the stress less the perfect supercell's, averaged over the defect's own symmetry. Charged formation energies have Kumagai and Oba's correction, with r²SCAN's static permittivity and its slope in the strain. Their dipoles take the band edge's own slope, in place of the program's estimated offset. A barrier is a plain difference of energies.", "known_error": "This kind missed its check against measurements. The main methods missed five measured migration volumes, all small, by 93% of their mean size on average. Only one was in a host with a gap, germanium, where r²SCAN has the right sign but over twice the size. No saddle's anisotropy was checked. A migration volume can depend on the supercell's size, mostly in oxides and Ge. In r²SCAN a larger supercell changed 13 of 77 migration volumes by over 10% and 0.5 Å³, with a median of 19% among those. Ten of them were among the 32 in oxides, and two among the five in Ge.", "definitions": "Strain and stress are positive in tension. The conventional cell's a lies along x and its b in the plane of x and y, and tensors are listed as xx, yy, zz, yz, xz and xy. The elastic dipole is minus the formation energy's slope in the strain, with the atoms' chemical potentials fixed. The relaxation volume is that energy's slope in the pressure, where 1 Å³ is 6.24 meV/GPa. It's the crystal's change of volume at a fixed number of sites. An atom's listed neighbours are only its nearest, and may leave out bonds that are over about a tenth longer. A charged defect's values depend on where its electrons go, and have the Fermi level tied to the valence band's top unless they name the conduction band. Where a strain splits either edge, dipoles and slopes take its mean. The barrier is the saddle's energy over the lowest form's, which needn't lie beside it, and leaves out the defect's formation. The migration dipole is the saddle's less the mean over the lowest form's orientations, and a positive migration volume means that pressure raises the barrier. Under biaxial strain the crystal is a film on the named plane with a free face, and under uniaxial stress a bar along the named direction with free sides, both by linear elasticity. Slopes are for the printed orientation under each equivalent plane or direction. The series takes at each sign the one that lowers the energy most, as if the defect could turn, and does so for the form and the saddle separately, so it gives the easiest copy of this hop, which needn't be enough for long-range travel. The barrier's slopes hold only while a strain splits the lowest form's orientations by less than kT.", "notes": ["Another saddle on the path lay within 0.15 eV of this one, and could become the highest under strain.", "This charge needn't be the stable one at a given Fermi level.", "HSE06 has no value for the saddle, since an atom moved 0.37 Å from r²SCAN's structure.", "At a volume change of +1.5% in r²SCAN, the saddle may have changed its form, as an atom moved 0.39 Å.", "In r²SCAN the migration volume is 0.7 Å³ by the energies at the two pressures, against -0.5 by the stress, so it's unsure or changes quickly with the volume."], "host_crystal": {"space_group": "F-43m", "a_b_c_Å": {"r²SCAN": [5.667, 5.667, 5.667], "HSE06": [5.701, 5.701, 5.701], "PBEsol": [5.634, 5.634, 5.634], "DD-r²SCAN": [5.664, 5.664, 5.664]}, "volume_per_atom_Å3": {"r²SCAN": 22.74, "HSE06": 23.16, "PBEsol": 22.35, "DD-r²SCAN": 22.71}, "bulk_modulus_GPa": {"r²SCAN": 65, "HSE06": 62, "PBEsol": 65, "DD-r²SCAN": 67}, "elastic_constants_in_r²SCAN_GPa": {"C11": 90, "C12": 53, "C44": 41}, "band_gap_eV": {"r²SCAN": 1.88, "HSE06": 2.34, "PBEsol": 1.24, "DD-r²SCAN": 2.82}, "gap_under_pressure_meV_per_GPa": {"r²SCAN": 65.6, "HSE06": 72.1, "PBEsol": 60.9, "DD-r²SCAN": 69.9}}, "lowest_form": {"charge": -1, "net_spin_μB": 0, "structure_in_r²SCAN": {"point_group_within_0.04_Å": "m", "in_words": "One P has 1 Se at 2.24 Å and 3 Zn at 2.27 to 2.31 Å, and lies 0.84 Å from a site of Se, which in the perfect crystal has 4 neighbours at a mean 2.45 Å. One Se lies between the sites, with 1 P at 2.24 Å and 1 Zn at 2.29 Å. The host's other largest moves are Zn by 0.68 Å, Se by 0.45 Å and Zn by 0.35 Å.", "nearest_atoms_Å": ["Se -0.12 -0.79 -0.79", "P 0.12 0.79 0.79", "Zn -1.73 1.71 1.71", "Zn -2.18 -1.50 -1.50", "Zn 1.22 1.83 -0.96", "Zn 1.22 -0.96 1.83", "Se -0.41 -2.86 -2.86", "Zn -1.85 -4.19 -4.19"]}, "Bader_charges_and_volumes_in_r²SCAN": "P -0.56 e and 24.0 Å³; Se -0.64 e and 27.2 Å³; the perfect host's Se -0.84 e and 30.9 Å³; the perfect host's Zn +0.84 e and 14.6 Å³", "elastic_dipole_eV": {"r²SCAN": [11.3, 8.0, 8.0, 4.8, 4.9, 4.9], "HSE06": [10.9, 7.8, 7.8, 4.5, 4.7, 4.7], "PBEsol": [10.3, 7.0, 7.0, 4.1, 4.6, 4.6], "DD-r²SCAN": [11.6, 8.3, 8.3, 4.9, 5.0, 5.0]}, "relaxation_volume_Å3": {"r²SCAN": 22.3, "HSE06": 22.7, "PBEsol": 19.9, "DD-r²SCAN": 22.4}, "relaxation_volume_with_the_Fermi_level_at_the_conduction_band_Å3": {"r²SCAN": 11.8, "HSE06": 11.1, "PBEsol": 10.1, "DD-r²SCAN": 11.2}}, "saddle": {"charge": -1, "net_spin_μB": 0, "structure_in_r²SCAN": {"point_group_within_0.04_Å": "1", "in_words": "One P lies between the sites, with 2 Zn at 2.26 to 2.40 Å, 1 Se at 2.28 Å and 1 Zn at 2.62 Å. One Se lies between the sites, with 1 P at 2.28 Å, 1 Zn at 2.34 Å and 1 Zn at 2.50 Å. One Zn lies between the sites, with 3 Se at 2.41 to 2.48 Å. A site of Se, which in the perfect crystal has 4 neighbours at a mean 2.45 Å, is empty, with 1 Zn at 2.26 Å, 2 Zn at 2.68 to 2.74 Å and 1 Zn at 2.97 Å from its middle. A site of Zn, which in the perfect crystal has 4 neighbours at a mean 2.45 Å, is empty, with 2 Se at 2.27 to 2.42 Å and 2 Se at 2.59 to 2.62 Å from its middle. The host's other largest moves are Zn by 0.52 Å.", "nearest_atoms_Å": ["Zn -0.48 -0.27 1.79", "Se 0.56 -0.34 -2.36", "P 0.66 1.03 -0.53", "Zn 1.70 1.84 -2.79", "Zn -1.26 2.13 -0.07", "Se -2.40 -2.23 3.97", "Zn -1.42 -1.18 -3.28", "Zn 1.97 -0.89 0.04", "Se 0.42 -2.43 1.20", "Se -2.67 0.58 1.24", "Se 0.37 0.54 3.97"]}, "Bader_charges_and_volumes_in_r²SCAN": "P -0.62 e and 23.3 Å³; Se -0.65 e and 27.3 Å³; Zn +0.82 e and 14.6 Å³", "elastic_dipole_eV": {"r²SCAN": [11.8, 8.1, 6.7, 4.4, 3.0, 0.9], "PBEsol": [10.6, 6.9, 5.0, 4.0, 2.9, 0.6], "DD-r²SCAN": [12.1, 8.4, 7.5, 4.2, 2.9, 0.7]}, "relaxation_volume_Å3": {"r²SCAN": 21.8, "PBEsol": 18.5, "DD-r²SCAN": 22.3}, "relaxation_volume_with_the_Fermi_level_at_the_conduction_band_Å3": {"r²SCAN": 11.3, "PBEsol": 8.7, "DD-r²SCAN": 11.1}}, "hop": {"largest_moves_between_its_ends": "Zn by (0.7, 1.0, -1.0) Å, P by (-0.3, 0.7, 1.2) Å and Se by (0.0, 0.7, 0.8) Å", "barrier_eV": {"r²SCAN": 0.79, "PBEsol": 0.7, "DD-r²SCAN": 0.82}, "migration_dipole_eV": {"r²SCAN": [2.7, -1.0, -2.4, 4.4, 3.0, 0.9], "PBEsol": [2.5, -1.2, -3.0, 4.0, 2.9, 0.6], "DD-r²SCAN": [2.7, -1.0, -1.9, 4.2, 2.9, 0.7]}, "migration_volume_Å3": {"r²SCAN": -0.5, "PBEsol": -1.4, "DD-r²SCAN": -0.1}, "slopes_of_the_barrier": {"meV_per_%_of_biaxial_strain": {"(0 0 1)": {"r²SCAN": -46, "PBEsol": -49, "DD-r²SCAN": -40}, "(0 1 0)": {"r²SCAN": -15, "PBEsol": -9, "DD-r²SCAN": -20}, "(1 0 0)": {"r²SCAN": 66, "PBEsol": 72, "DD-r²SCAN": 61}}, "meV_per_%_of_strain_under_uniaxial_stress": {"[1 1 0]": {"r²SCAN": -32, "PBEsol": -31, "DD-r²SCAN": -27}, "[1 -1 0]": {"r²SCAN": -15, "PBEsol": -19, "DD-r²SCAN": -13}, "[1 0 -1]": {"r²SCAN": 23, "PBEsol": 25, "DD-r²SCAN": 19}, "[0 1 1]": {"r²SCAN": -10, "PBEsol": -4, "DD-r²SCAN": -11}, "[0 1 -1]": {"r²SCAN": 77, "PBEsol": 76, "DD-r²SCAN": 73}, "[1 0 1]": {"r²SCAN": -37, "PBEsol": -34, "DD-r²SCAN": -39}}}, "classical_rates_with_an_assumed_prefactor_of_1e13_per_s": {"at_400_°C": {"log10_of_hops_per_s": {"r²SCAN": 7.1, "PBEsol": 7.8, "DD-r²SCAN": 6.9}, "factor_at_1_GPa_of_pressure": {"r²SCAN": 1.1, "PBEsol": 1.2, "DD-r²SCAN": 1.0}, "range_of_the_methods_in_decades": 0.9}}}, "agreement_of_the_methods": "Each of the defect's volumes and slopes has 3 to 4 methods. Of the 14 that aren't close to zero, they agree on every sign, and their range is a median 19% of the largest size.", "series_in_r²SCAN": {"hydrostatic_pressure": {"volume_change_%": [-1.5, 0.0, 1.5], "pressure_GPa": [1.01, 0.0, -0.94], "lowest_form": {"mean_distance_from_P_to_its_1_nearest_Se_Å": [2.238, 2.243, 2.247]}, "saddle": {"mean_distance_from_P_to_its_2_nearest_Zn_Å": [2.331, 2.329, 2.289]}, "barrier_eV": [0.781, 0.787, 0.773]}, "biaxial_strain_on_(0 0 1)_unless_another_is_named": {"strain_%": [-2.0, -1.0, 0.0, 1.0, 2.0], "stress_GPa": [-1.73, -0.84, 0.0, 0.78, 1.52], "volume_change_per_unit_strain": 0.83, "lowest_form": {"plane": ["(1 0 0)", "(1 0 0)", null, "(0 0 1)", "(0 0 1)"], "mean_distance_from_P_to_its_1_nearest_Se_Å": [2.241, 2.241, 2.243, 2.245, 2.249]}, "saddle": {"plane": ["(1 0 0)", "(1 0 0)", null, "(0 0 1)", "(0 0 1)"], "mean_distance_from_P_to_its_2_nearest_Zn_Å": [2.349, 2.344, 2.329, 2.366, 2.404]}, "barrier_eV": [0.735, 0.763, 0.787, 0.756, 0.713]}, "uniaxial_stress_along_[1 1 0]_unless_another_is_named": {"strain_%": [-1.0, 0.0, 1.0], "stress_GPa": [-0.83, 0.0, 0.8], "volume_change_per_unit_strain": 0.42, "lowest_form": {"direction": ["[0 1 -1]", null, "[1 1 0]"], "mean_distance_from_P_to_its_1_nearest_Se_Å": [2.242, 2.243, 2.241]}, "saddle": {"direction": ["[0 1 -1]", null, "[1 0 1]"], "mean_distance_from_P_to_its_2_nearest_Zn_Å": [2.342, 2.329, 2.325]}, "barrier_eV": [0.777, 0.787, 0.811]}}, "run_times": ["r²SCAN relaxation and search for lower states of the perfect supercell, in the DFT code (256 atoms): 343 s on 32 vCPUs (Intel Xeon).", "r²SCAN relaxation and search for lower states, in the DFT code (257 atoms): 698 s on 32 vCPUs (AMD EPYC 9755).", "r²SCAN relaxations and searches for lower states under strain of the perfect supercell, in the DFT code, 6 runs (256 atoms): 743 to 1,732 s each on 32 vCPUs (AMD EPYC 9755, Intel Xeon 6975P-C).", "r²SCAN relaxations and searches for lower states under strain, in the DFT code (257 atoms): 4,968 s on 32 vCPUs (AMD EPYC 9755).", "r²SCAN saddle search and search for lower states, in the DFT code (257 atoms): 2,685 s on 32 vCPUs (Intel Xeon 6975P-C).", "r²SCAN saddle searches and searches for lower states under strain, in the DFT code (257 atoms): 8,727 s on 32 vCPUs (Intel Xeon 6975P-C).", "HSE06 relaxation and search for lower states of the perfect supercell, in the DFT code (256 atoms): 89 s on one H100.", "HSE06 relaxation and search for lower states, in the DFT code (257 atoms): 101 s on one H100.", "HSE06 saddle search and search for lower states, in the DFT code (257 atoms): 322 s on one H100.", "PBEsol relaxation and search for lower states of the perfect supercell, in the DFT code (256 atoms): 365 s on 32 vCPUs (AMD EPYC 9755).", "PBEsol relaxation and search for lower states, in the DFT code (257 atoms): 415 s on 32 vCPUs (Intel Xeon 6975P-C).", "PBEsol saddle search and search for lower states, in the DFT code (257 atoms): 658 s on 32 vCPUs (AMD EPYC 9755).", "DD-r²SCAN relaxation and search for lower states of the perfect supercell, in the DFT code (256 atoms): 132 s on one H100.", "DD-r²SCAN relaxation and search for lower states, in the DFT code (257 atoms): 154 s on one H100.", "DD-r²SCAN saddle search and search for lower states, in the DFT code (257 atoms): 441 s on one H100."]}